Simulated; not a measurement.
{"formula": "IrGe", "space_group": "Pnma", "property": "relaxed structure and ground state", "method": {"name": "r²SCAN+D3", "program": "dft", "in_general": "The crystal is relaxed with density functional theory in a plane-wave PAW code, using r²SCAN+D3, with spin. That is r²SCAN, a meta-GGA functional, with the D3(BJ) correction for dispersion forces. DFT starts from a learned potential's guess (PET-MAD or PET-OMat) where that lies near the starting structure, and from the starting structure too where the guess goes far. A few collinear magnetic orders are tried wherever a moment survives, and the relaxation keeps the starting symmetry unless such an order lowers it. All this is at 0 K, for perfectly ordered crystals, without zero-point energy, spin–orbit coupling or a Hubbard U. D3 adds an attraction between pairs of atoms, whose strength goes by their elements and their numbers of neighbours. It is used with Becke–Johnson damping and without its three-body term. D4 has one, but its pair terms differ too, since they depend on charges and have other fitted numbers. In the binding between layers, chains or molecules, that difference outweighed the triples in about half of 38 crystals that we compared. For some elements the pairs' strength can change abruptly with the number of neighbours, which put steps of up to 75 meV per atom in the energies of their measured crystals as we scaled the cells. Such steps turned up with Cr, Mn, Fe, Co, Ni, Ge, Mo, Tc, Ru, Pd, In, Sn, W, Re, Tl and Pb, though seldom with some of them."}, "notes": ["The dispersion term of r²SCAN+D3 can change abruptly with an atom's number of neighbours. As we scaled measured crystals' cells, this put steps of up to 5 meV per atom in the energies of some with Ge. We didn't check this crystal or its elements' references for such a step. One could make its cell and energy wrong."], "structure": {"cell": {"a": 5.563, "b": 3.535, "c": 6.267}, "sites": [["Ir", "4c", 0.0026, 0.25, 0.2079], ["Ge", "4c", 0.1917, 0.25, 0.5765]], "relaxed_in": "r²SCAN+D3", "starting_structure": "a measured one from the Crystallography Open Database", "before_relaxation": {"space_group": "Pnma", "cell": {"a": 5.611, "b": 3.49, "c": 6.281}, "sites": [["Ir", "4c", 0.01, 0.25, 0.192], ["Ge", "4c", 0.185, 0.25, 0.59]]}}, "values": {"volume_Å3_per_atom": 15.4, "density_g_per_cm3": 14.28, "formation_energy_eV_per_atom": -0.347, "band_gap_eV": 0.0, "magnetic_order": "none"}, "measured": ["Measured at an unlisted temperature: a = 5.611 Å, b = 3.490 Å and c = 6.281 Å (Wyckoff, Crystal Structures, volume 1, 1963; COD 9008933). The relaxed volume is 0.2% larger. In the measured cell, the relaxed fractional coordinates put every atom within 0.11 Å of its measured place."], "notes_on_the_results": {"notes": ["Relaxed IrGe: space group Pnma, 8 atoms in the primitive cell, 15.40 Å³ per atom, 14.28 g/cm³", "Neighbours: Ir has 6 Ge at 2.47 to 2.59 Å and 4 Ir (2 at 2.83 and 2 at 3.15 Å). Ge has 6 Ir at 2.47 to 2.59 Å and 2 Ge at 2.93 Å.", "Formation energy: −0.347 eV per atom, from fcc Ir (space group Fm-3m) and Ge (space group Fd-3m).", "Magnetism: no moments. No lower state came from starting with parallel spins.", "Band gap (r²SCAN+D3): none, so it is a metal. The density of states at the Fermi level, averaged over about 0.1 eV, is 0.50 per eV per atom."]}, "run_times": {"this_calculation": ["r²SCAN+D3 single point, 5 runs (8 atoms): from 7 s (240 k-points, light settings) to 16 s (672 k-points) on 4 vCPUs (AMD EPYC), summing to 54 s.", "r²SCAN+D3 relaxation (8 atoms, 320 k-points, 7 steps): 7 s on 16 vCPUs (AMD EPYC).", "r²SCAN+D3 single point with band energies (8 atoms, 360 k-points, bands at 315 k-points): 14 s on 16 vCPUs (Intel Xeon).", "s-dftd3, D3 dispersion energies at several volumes (8 atoms): 1 s on 4 vCPUs (AMD EPYC).", "Together these used 9.3 vCPU-minutes."]}}